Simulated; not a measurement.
{"formula": "CaO3", "space_group": "Aea2", "property": "spin–orbit splittings at the band edges", "method": {"name": "r²SCAN with spin–orbit coupling", "program": "dft", "known_error": "In our tests on 11 semiconductors with no atom heavier than tellurium, r²SCAN's split-off energies were typically 5% under the measured ones (in Carrier and Wei, arXiv:cond-mat/0403409), while its gaps are usually too narrow, and its spin splittings have had only one test against measurement (Sakano et al., arXiv:1205.3005)."}, "notes": ["The bands, and so the gap, were made self-consistent with spin–orbit coupling, with no atom moved.", "Coordinates of k are in the reciprocal axes of the conventional cell.", "The remaining notes are on the crystal's structure and ground state.", "The gap in r²SCAN is typically 20 to 30% too narrow, by our tests."], "values": {"r²SCAN_gap_without_the_coupling_eV": 3.01, "r²SCAN_gap_with_the_coupling_eV": 3.01, "valence_top_at": "zone-boundary point k = (0, 1, 0)", "conduction_bottom_at": "zone-boundary point k = (0, 1, 0)", "valence_spin_splitting_meV": 0, "valence_spin_splitting_coefficient_α_eV_Å": "under 0.05", "conduction_spin_splitting_meV": 0, "conduction_spin_splitting_coefficient_α_eV_Å": "under 0.05"}, "structure": {"cell": {"a": 5.656, "b": 6.08, "c": 5.607}, "sites": [["Ca", "4a", 0, 0, 0], ["O", "4a", 0, 0, 0.468], ["O", "8b", 0.1319, 0.1465, 0.6217]], "relaxed_in": "r²SCAN", "starting_structure": "a calculated one from the Open Quantum Materials Database"}, "ground_state": {"method": "r²SCAN", "program": "dft", "energy_above_hull_meV_per_atom": 89, "magnetic_order": "none"}, "notes_on_the_results": {"notes": ["Without the coupling, neither edge is a threefold level that lies clear of the other bands, so no split-off energy is given.", "Spins at the valence edge: the band's two branches lie within 1 meV of each other. Near the zone-boundary point k = (0, 1, 0) they have no splitting that is linear in k, or one with a coefficient under 0.05 eV Å.", "Spins at the conduction edge: the band's two branches lie within 1 meV of each other. Near the zone-boundary point k = (0, 1, 0) they have no splitting that is linear in k, or one with a coefficient under 0.05 eV Å."]}, "run_times": {"this_property": ["r²SCAN+SOC single point with band energies (8 atoms, 96 k-points, with a search for the band edges over many further k-points): 11 s on 16 vCPUs (AMD EPYC)."]}}